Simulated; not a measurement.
{"material": "bilayer PbO", "family": "bilayers of layered halides, oxides and other crystals", "design": {"layer": "PbO"}, "joint": "bilayer PbO", "method": "Two layers in vacuum, at 0 K, with their atoms and lattice relaxed in r²SCAN+rVV10 (PAW, 500 eV, and 700 eV for the lattice). They are also pressed up to 1.2 Å closer and relaxed again, and the lower minimum is kept. Stiffnesses are those between the layers' centres of mass, with each plane of atoms free to move as a whole, and that for shear is the mean of two directions. The parted layers keep the joint's lattice. Where a crystal has two unlike gaps that alternate, only one is calculated. Band gaps are found on a k-mesh, where any spin–orbit shift is r²SCAN's, and any shift to HSE06 is interpolated from a mesh that may be coarser. Energies and forces have no spin–orbit coupling or dipole correction. No other stacking, magnetic order or charge-density wave is sought.", "check_against_measurements": {"summary": "The gap was compared with those of 43 bulk crystals (Crystallography Open Database), 36 of them with halogens outermost. On the 40 that gave a value it was 0.02 Å too wide on average, and 0.11 Å off in a change between two of them, against 1.0 Å for predicting none. Only three had gaps under 2 Å, which came out about 0.16 Å too narrow, and without them the error is 0.09 Å against 0.46. All but one had at most 8 atoms in a layer's cell, as only half of the list does. The comparison leaves out hydroxides, which are unchecked, and five layers with pnictogens outermost that had been compared earlier, one of which was 1.1 Å wider than its bulk crystal. The stiffnesses were compared with 13 crystals' each, nearly all from a bulk crystal's elastic constants or vibrations, which needn't be a bilayer's. A change in the shear stiffness was off by a factor of 2.3, against 2.7 for predicting none, and one in the normal stiffness by a factor of 2.6, which is no better than predicting none. Without that same pnictogen the factors are 1.5 and 1.9. The work of separation is unchecked.", "properties": {"gap between the layers": {"bar": "met", "least_change_taken_as_resolved": "0.35 Å"}}, "failed": {"normal stiffness": "an error in a change of 0.96 in the logarithm, against a bar of 0.25 and 0.88 for predicting no change"}}, "start": "The layers began as they lie in a measured crystal, of space group 129 (the Crystallography Open Database's entry 9012701; Boher et al., Journal of Solid State Chemistry, 1985). Their gap began at 2.66 Å. Once relaxed, they were pressed 1.2 Å closer and relaxed again, which led to the same energy, within 0.002 J/m².", "spins": "The calculation has no spin polarisation.", "k_mesh": [14, 14], "values": {"normal_stiffness_GPa_per_nm": 44.7, "breathing_mode_per_cm": 23.1, "breathing_mode_share_of_rigid_motion": 1.0, "shear_stiffness_GPa_per_nm": 43.1, "shear_modes_per_cm": [22.6, 22.6], "gap_between_outermost_nuclei_angstrom": 2.701, "nearest_atoms": "Pb–Pb", "nearest_distance_angstrom": 3.89, "work_of_separation_J_per_m2": 0.342, "rigid_pull_angstrom_and_J_per_m2": [[-0.3645, 0.0404], [-0.1845, 0.009], [-0.0045, 0.0], [0.1755, 0.0062], [0.3555, 0.0222], [0.5355, 0.0439], [0.7155, 0.0686], [0.8955, 0.0942], [1.0755, 0.1195]], "one_layer_as_it_lies_in_the_joint": {"method": "HSE06 plus r²SCAN's spin–orbit shift", "band_gap_eV": 3.53}, "bilayer": {"method": "HSE06 plus r²SCAN's spin–orbit shift", "band_gap_eV": 2.75}}, "structure_before_relaxing": {"lattice_angstrom": [[3.974, 0.0, 0.0], [0.0, 3.974, 0.0], [0.0, 0.0, 21.6]], "symbols": ["Pb", "O", "O", "Pb", "Pb", "O", "O", "Pb"], "positions_angstrom": [[1.987, 0.0, 9.472], [1.987, 1.987, 8.289], [0.0, 0.0, 8.289], [0.0, 1.987, 7.106], [1.987, 0.0, 14.494], [1.987, 1.987, 13.311], [0.0, 0.0, 13.311], [0.0, 1.987, 12.128]], "layer": [0, 0, 0, 0, 1, 1, 1, 1]}, "structure": {"lattice_angstrom": [[3.9564, 0.0, 0.0], [0.0, 3.9564, 0.0], [0.0, 0.0, 21.6]], "symbols": ["Pb", "O", "O", "Pb", "Pb", "O", "O", "Pb"], "positions_angstrom": [[1.978, 0.0, 9.452], [1.978, 1.978, 8.256], [0.0, 0.0, 8.256], [0.0, 1.978, 7.058], [1.978, 0.0, 14.547], [1.978, 1.978, 13.349], [0.0, 0.0, 13.349], [0.0, 1.978, 12.153]], "layer": [0, 0, 0, 0, 1, 1, 1, 1]}, "run_times": ["r²SCAN+rVV10 relaxation of the lattice in the DFT code, 2 runs (8 atoms): 35 to 86 s each on 16 vCPUs (AMD EPYC).", "r²SCAN+rVV10 relaxation (8 atoms): 9 s on 16 vCPUs (AMD EPYC).", "r²SCAN+rVV10 relaxation, 2 runs (4 atoms): 24 s each on 4 vCPUs (AMD EPYC).", "r²SCAN+rVV10 single points, 6 runs (8 atoms): 24 to 93 s each on 16 vCPUs (AMD EPYC).", "r²SCAN+rVV10 band edges, 4 runs (4 to 8 atoms): 4 to 11 s each on 16 vCPUs (AMD EPYC, Intel Xeon).", "r²SCAN spin–orbit band edges, 2 runs (4 to 8 atoms): 9 to 20 s each on 16 vCPUs (AMD EPYC).", "HSE06 band edges, 2 runs (4 to 8 atoms): 34 to 40 s each on 16 vCPUs (Intel Xeon)."]}